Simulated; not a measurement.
{"formula": "Ca2AlTaO6", "space_group": "I4/m", "property": "elastic stiffness", "method": {"name": "r²SCAN, from the stresses under small strains with the atoms relaxed, at 0 K", "program": "dft", "known_error": "In our tests of r²SCAN on semiconductors and insulators without moments, the bulk modulus was typically 6% from the measured one (167 crystals), and the shear modulus 4%, mostly too high (57)."}, "notes": ["The values leave out spin–orbit coupling.", "The remaining notes are on the crystal's structure and ground state.", "In a wide-gap oxide of Ti, V, Nb, Ta, Mo or W, the gap in r²SCAN is typically 0 to 15% below the measured edge of absorption, by our tests.", "With spin–orbit coupling a gap in r²SCAN is usually too narrow, so it needn't be nearer the real one than the gap without."], "caution": "Some of these results are doubtful; see the notes after them.", "structure": {"cell": {"a": 5.36, "c": 7.723}, "sites": [["Ca", "4d", 0, 0.5, 0.25], ["Al", "2a", 0, 0, 0], ["Ta", "2b", 0, 0, 0.5], ["O", "4e", 0, 0, 0.2448], ["O", "8h", 0.1916, 0.2986, 0]], "relaxed_in": "r²SCAN", "starting_structure": "a calculated one, made by putting other elements into a structure from the Materials Project or the Crystallography Open Database and relaxing it with the learned potential PET-OMat"}, "values": {"bulk_modulus_GPa": null, "shear_modulus_GPa": null, "young_modulus_GPa": null, "poisson_ratio": null, "elastically_stable": null, "elastic_constants_GPa": null, "density_g_per_cm3": 5.75}, "ground_state": {"method": "r²SCAN", "program": "dft", "energy_above_hull_meV_per_atom": 15, "magnetic_order": "none"}, "notes_on_the_results": {"notes": ["A strain of about 1% moves atoms by up to 0.32 Å, and that cell ends about 4 meV per atom below the relaxed crystal. So the crystal is unstable, or only a small barrier keeps it from a lower structure, and there are no reliable elastic constants. Atoms of the site O1, counting that element's sites in the structure's order, move furthest, one of them roughly along [110], under the strain ε₃ = −1%, ε₄ = −1.5%, ε₆ = −1.5% (x along a and y in the plane of a and b).", "A linear fit to the stresses all the same gives, in GPa, C₁₁ = 321, C₁₂ = 94.7, C₁₃ = 128, C₃₃ = 297, C₄₄ = 102, C₆₆ = 76.2, C₁₆ = −12.7 (atoms relaxed under strains of about 1%, x along a and y in the plane of a and b). Hill's mean of those gives a bulk modulus of 182 GPa and a shear modulus of 93.9 GPa. These numbers may be far off, and don't count as results.", "That fit includes the lower structure's stress, so its numbers aren't this crystal's.", "The remaining notes are on the crystal's structure and ground state.", "The crystal lies 15 meV per atom above another structure of this formula, one from OQMD in space group P2_1/c."]}, "run_times": {"this_property": ["r²SCAN relaxation in a fixed cell for the elastic constants, 4 runs (10 atoms, 6×6×6 k-mesh): from 33 s (4 steps) to 59 s (7 steps) on 4 vCPUs, summing to 2.7 min."]}}